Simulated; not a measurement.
{"material": "rutile TiO₂ with 2 Dy for Ti and 1 O vacancy in 8 formula units, in the lowest arrangement found, stress-free", "wanted": "its energy against competing phases", "series": ["rutile TiO₂ with 2 M for Ti and 1 O vacancy in 8 formula units, in the lowest arrangement found, stress-free: M changes", "rutile TiO₂ with n times 2 Dy for Ti and 1 O vacancy, in the lowest arrangement found, stress-free: the share changes"], "method": "Plane-wave PAW DFT in VASP 6.6.1 (a patched build, r10 and r13), at 0 K and without spin, in a neutral periodic cell, Ti₆Dy₂O₁₅. It has a cutoff of 600 eV, mostly the GW potentials, a correction for Pulay stress, and 16 k-points, moved a quarter of a step off Γ. The 4f shell of Dy is held in the core. The learned potential PET-MAD relaxed all 16 distinct arrangements of the added and missing atoms. It then searched for distortions from 190 shaken starts, and PBEsol relaxed its lowest minimum. The arrangements had two searches, of which the second and longer favoured symmetric ones, and replaced the first only if PBEsol put it 3 meV per formula unit lower. As the cell repeats, its added Dy atoms form endless sheets of sites under 4.7 Å apart. Each functional relaxed the atoms and the lattice itself, and went on downhill wherever a vibration at Γ was unstable, alone or with a strain, whose stiffness was taken from the learned potential. So only distortions with this cell's period were tried. Each other phase has its own search and relaxations, in a cell and on a k-mesh of its own. The α-PbO₂-type and brookite cells had no test of their vibrations in DFT. For the brookite cell, each functional relaxed PBEsol's lowest form and at least one other, which PBEsol put within 20 meV per formula unit of its lowest, or within 5 meV for each 1% less volume, and which was over 2% denser or the first search's lowest. Each kept its own lowest that was still that phase. In r²SCAN+rVV10 and the LDA the kept form came from a start that PBEsol had put higher. The other functionals then relaxed each such form too, and took it if it was lower and still that phase. PBEsol had put 2 other forms of the anatase cell, with up to 4.9% less volume, within 19 meV per formula unit of its own, so r²SCAN+rVV10 and the LDA then relaxed them too. Since the functionals then had different forms of the anatase cell, r²SCAN+rVV10, PBEsol and the LDA each relaxed another functional's form too. Each functional's values are for the lowest minimum of this phase that it reached, to within 0.5 meV per formula unit, and any force constants that it takes from PBEsol are for PBEsol's own relaxation of that form or of its start. Since the functionals then had different forms of the α-PbO₂-type cell, PBEsol relaxed another functional's form too. That gave no minimum of this phase over 0.5 meV per formula unit below the one that each functional already had, which may be such a form itself. HSE06's energies are for the r²SCAN+rVV10 structures, as PBEsol's on a fine k-mesh plus the hybrid's change from it on a coarse one. For the anatase and brookite cells it has the lower of two: on the form that r²SCAN+rVV10 kept, and on that functional's relaxation of the one that PBEsol had chosen.", "definitions": "A formula unit is that of the undoped host, TiO₂, with its share of any added or missing atoms. Energies have no zero-point or thermal part, and no surfaces. A cell's framework is the bonds of the cations on Ti's sites, up to 1.3 times each one's mean length. The cell counts as its phase while it keeps most of the ideal framework's bonds, gains few others, and keeps roughly its shape, so it may be tilted, distorted, or rebuilt around a dopant. Coordinations are Hoppe's effective ones.", "known_errors": ["Against measurements, where the first method is judged by marks that were set beforehand.", "The enthalpy from undoped rutile to anatase, brookite and α-PbO₂-type TiO₂, in r²SCAN+rVV10, PBEsol, the LDA and HSE06: 3 changes are off by 169%, 287%, 240% and 305% of their mean size (mark 50%); the sign is right in 0, 0, 0 and 0 of 3 (mark 100%). That misses.", "Every method here puts undoped anatase, brookite and α-PbO₂-type TiO₂ below rutile, though all three are measured to lie above it.", "In four cases, finer k-meshes moved these energies by up to 1.5 meV per formula unit (6% of that difference), and HSE06's by up to 4 meV (1% of that one).", "A doped cell is one arrangement, and not an average over them. So the arrangement, and the cell's shape, can decide the sign of a change, and of a trend with the share.", "The learned potential slightly favours polar forms. Of the first 135 cells that were searched again from another seed, two ended lower, by 1 and 4 meV per formula unit. "], "doubts": ["Some of these results are doubtful; see the notes after them."], "the anatase phase's energy over the rutile one's, in meV per formula unit": {"HSE06": -98.4, "methods_agree_on_the_sign": "yes"}, "the α-PbO₂-type phase's energy over the rutile one's, in meV per formula unit": {"r²SCAN+rVV10": -125.2, "PBEsol": -95.8, "LDA": -142.7, "HSE06": -65.6, "methods_agree_on_the_sign": "yes"}, "the brookite phase's energy over the rutile one's, in meV per formula unit": {"r²SCAN+rVV10": -84.8, "PBEsol": -122.6, "LDA": -106.1, "HSE06": -157.2, "methods_agree_on_the_sign": "yes"}, "changes": {"from": "rutile TiO₂, stress-free", "the anatase phase's energy over the rutile one's, in meV per formula unit": {"r²SCAN+rVV10": -97.6, "PBEsol": -38.5, "LDA": -109.0, "HSE06": -7.1, "methods_agree_on_the_sign": "yes"}, "the α-PbO₂-type phase's energy over the rutile one's, in meV per formula unit": {"r²SCAN+rVV10": -98.6, "PBEsol": -73.4, "LDA": -114.2, "HSE06": -59.4, "methods_agree_on_the_sign": "yes"}, "the brookite phase's energy over the rutile one's, in meV per formula unit": {"r²SCAN+rVV10": -69.1, "PBEsol": -81.3, "LDA": -74.7, "HSE06": -116.4, "methods_agree_on_the_sign": "yes"}}, "each_phase_in_r²SCAN+rVV10": {"rutile": {"space_group": "Imm2", "a_b_c_A": [4.746, 4.746, 3.142], "volume_per_formula_unit_A3": 35.18, "mean_bond_A_and_coordination": {"Ti": [1.904, 4.9], "Dy": [2.238, 5.9]}, "framework's_bonds": {"ideal": 45, "lost": 1, "new": 0}, "largest_shift_from_an_ideal_site_A": 0.45, "HSE06_gap_eV": 4.18}, "anatase": {"space_group": "P1", "a_b_c_A": [3.749, 3.438, 10.299], "volume_per_formula_unit_A3": 33.07, "mean_bond_A_and_coordination": {"Ti": [1.938, 5.3], "Dy": [2.276, 6.6]}, "framework's_bonds": {"ideal": 45, "lost": 1, "new": 7}, "largest_shift_from_an_ideal_site_A": 1.3, "HSE06_gap_eV": 4.26}, "α-PbO₂-type": {"space_group": "P1", "a_b_c_A": [4.702, 5.413, 5.102], "volume_per_formula_unit_A3": 32.36, "mean_bond_A_and_coordination": {"Ti": [1.919, 5.1], "Dy": [2.299, 6.8]}, "framework's_bonds": {"ideal": 45, "lost": 1, "new": 4}, "largest_shift_from_an_ideal_site_A": 0.95, "HSE06_gap_eV": 4.55}, "brookite": {"space_group": "P1", "a_b_c_A": [9.738, 5.458, 5.138], "volume_per_formula_unit_A3": 33.83, "mean_bond_A_and_coordination": {"Dy": [2.301, 6.5], "Ti": [1.924, 5.3]}, "framework's_bonds": {"ideal": 45, "lost": 1, "new": 5}, "largest_shift_from_an_ideal_site_A": 1.2, "HSE06_gap_eV": 4.43}}, "notes_on_the_results": {"doubts": ["From some starts the learned potential relaxed the rutile cell into another structure, which it put about 96 meV per formula unit lower, so that cell is probably only metastable.", "From some starts the learned potential relaxed the anatase cell into another structure, which it put about 188 meV per formula unit lower, so that cell is probably only metastable.", "The anatase cell may be better seen as another phase, since in r²SCAN+rVV10 1 of its Ti's octahedra has twisted into a trigonal prism.", "The anatase cell is partly rebuilt, since its framework has 7 bonds that the ideal phase lacks.", "The anatase cell is at the edge of what counts as that phase, since in r²SCAN+rVV10, PBEsol and the LDA its bonds or its shape have changed by more than the search itself allowed.", "The α-PbO₂-type cell ends in another form in PBEsol than in the LDA, so their values are for different structures, in which some distances differ by about 0.6 Å or more, even at one volume.", "From some starts the learned potential relaxed the α-PbO₂-type cell into another structure, which it put about 80 meV per formula unit lower, so that cell is probably only metastable.", "The α-PbO₂-type cell is partly rebuilt, since in r²SCAN+rVV10, PBEsol and the LDA its framework has 4 bonds that the ideal phase lacks.", "The brookite cell ends in another form in PBEsol than in r²SCAN+rVV10 and the LDA, so their values are for different structures, in which some distances differ by about 1.5 Å or more, even at one volume.", "From some starts the learned potential relaxed the brookite cell into another structure, which it put about 85 meV per formula unit lower, so that cell is probably only metastable.", "The brookite cell is partly rebuilt, since in r²SCAN+rVV10 and the LDA its framework has 5 bonds that the ideal phase lacks.", "The brookite cell is partly rebuilt, since in PBEsol its framework has 2 bonds that the ideal phase lacks.", "The functionals end in different forms of the brookite cell, whose framework's bonds number 49 in r²SCAN+rVV10, 44 in PBEsol and 49 in the LDA.", "HSE06's energy for the anatase cell isn't for the form that r²SCAN+rVV10 kept, but for another of that functional's relaxed forms, which HSE06 puts 36 meV per formula unit lower.", "HSE06's energy for the brookite cell isn't for the form that r²SCAN+rVV10 kept, but for another of that functional's relaxed forms, which HSE06 puts 97 meV per formula unit lower."]}, "run_times": ["a search with the learned potential PET-MAD, 4 runs (23 atoms): 103 to 269 s each on 16 vCPUs (AMD EPYC, Intel Xeon).", "a search with the learned potential PET-MAD, 4 runs (23 atoms): 149 to 325 s each on 32 vCPUs (AMD EPYC, Intel Xeon).", "PBEsol relaxation in VASP, 20 runs (23 atoms): 76 to 778 s each on 16 vCPUs (AMD EPYC, Intel Xeon).", "PBEsol forces on displaced atoms in VASP, 19 runs (23 atoms): 838 to 1,772 s each on 16 vCPUs (AMD EPYC, Intel Xeon).", "r²SCAN+rVV10 relaxation in VASP, 13 runs (23 atoms): 286 to 1,204 s each on 16 vCPUs (AMD EPYC, Intel Xeon).", "PBEsol permittivity and Born charges by perturbation theory in VASP, 5 runs (23 atoms): 444 to 1,445 s each on 16 vCPUs (AMD EPYC, Intel Xeon).", "r²SCAN+rVV10 forces on displaced atoms in VASP, 16 runs (23 atoms): 422 to 1,172 s each on 16 vCPUs (AMD EPYC, Intel Xeon).", "LDA relaxation in VASP, 14 runs (23 atoms): 93 to 1,222 s each on 16 vCPUs (AMD EPYC, Intel Xeon).", "LDA forces on displaced atoms in VASP, 14 runs (23 atoms): 69 to 1,139 s each on 16 vCPUs (AMD EPYC, Intel Xeon).", "r²SCAN+rVV10 relaxation under constant forces in VASP (23 atoms): 1,225 s on 16 vCPUs (Intel Xeon).", "r²SCAN+rVV10 levels on a fine mesh in VASP (23 atoms): 662 s on 16 vCPUs (AMD EPYC).", "PBEsol relaxation under constant forces in VASP (23 atoms): 270 s on 16 vCPUs (AMD EPYC).", "PBEsol levels on a fine mesh in VASP, 7 runs (23 atoms): 211 to 382 s each on 16 vCPUs (AMD EPYC, Intel Xeon).", "LDA permittivity and Born charges by perturbation theory in VASP (23 atoms): 995 s on 16 vCPUs (AMD EPYC).", "LDA relaxation under constant forces in VASP (23 atoms): 289 s on 16 vCPUs (AMD EPYC).", "LDA levels on a fine mesh in VASP (23 atoms): 204 s on 16 vCPUs (Intel Xeon).", "HSE06 single point in VASP, 6 runs (23 atoms): 588 to 784 s each on 32 vCPUs (AMD EPYC).", "dielectric-dependent hybrid single point in VASP (23 atoms): 510 s on 32 vCPUs (AMD EPYC).", "a relaxation with the learned potential PET-MAD, 4 runs (23 atoms): 36 to 77 s each on 8 vCPUs (AMD EPYC)."]}